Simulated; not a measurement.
{"formula": "YFeO3", "space_group": "R-3c", "property": "relaxed structure and formation energy", "method": {"name": "r²SCAN+U (U = 2.5 eV on Fe)", "program": "dft", "known_error": "On oxides and halides with a U in our tests, it missed measured formation enthalpies by 0.03 eV per atom and volumes by 1% on average. Its competing phases and elements may have used any of our builds. Put on one zero, their energies agreed within 0.13 meV per atom in nine of ten, but about one magnetic run in fifty ended in another state."}, "notes": ["A learned potential took the relaxation's first steps, and DFT finished it. No distortion of lower symmetry was looked for, except any that an order of spins or orbitals brings, so the crystal may be unstable against one.", "The hull is built from a list of measured and predicted phases of these elements, in the same method. Most of those were relaxed by a learned potential and then loosely by DFT, which in a few left the potential's cell as it was.", "The energies of the metals with a U, and of O₂, F₂ and Cl₂, each have a shift that is fitted to measured formation enthalpies.", "The formation energy is relative to hcp Y (ferromagnetic in r²SCAN, unlike the real metal; the moments lower that metal by about 40 meV per Y atom), Fe's fitted energy and O₂'s fitted energy.", "In our tests on oxides, the gap in r²SCAN with a U missed measured ones by 0.5 eV on average, and was about as often too wide as too narrow.", "r²SCAN+U can choose the wrong magnetic order, or give one to a crystal that really has none."], "structure": {"cell": {"a": 5.487, "c": 13.034}, "sites": [["Y", "6a", 0, 0, 0.25], ["Fe", "6b", 0, 0, 0], ["O", "18e", 0.4024, 0, 0.25]], "relaxed_in": "r²SCAN+U (U = 2.5 eV on Fe)", "before_relaxation": {"source": "a calculated one from the Open Quantum Materials Database", "space_group": "R-3c", "cell": {"a": 5.488, "c": 12.939}, "sites": [["Y", "6a", 0, 0, 0.25], ["Fe", "6b", 0, 0, 0], ["O", "18e", 0.4031, 0, 0.25]]}}, "values": {"formation_energy_eV_per_atom": -2.796, "energy_above_hull_meV_per_atom": 74, "band_gap_eV": 2.74, "gap_is_direct": true, "least_direct_gap_eV": 2.74, "density_g_per_cm3": 5.65, "volume_Å3_per_atom": 11.33, "magnetic_order": "antiferromagnetic", "kind_of_order_is_decided_in_this_method": true, "net_moment_μB_per_formula_unit": 0.0, "dimensions_of_bonding": 3, "is_polar": false, "nearest_neighbours_Å": {"Fe–O": 1.99, "Y–O": 2.21}, "neighbours": {"Y": "9 O (3 at 2.21 and 6 at 2.74 Å) [3 more O at 3.28 Å]", "Fe": "6 O at 1.99 Å [FeO₆ octahedron, angles 87 to 93°]", "O": "2 Fe at 1.99 Å (149° apart) and 3 Y (1 at 2.21 and 2 at 2.74 Å)"}, "shortest_distances_of_other_pairs_Å": {"Y–Fe": 3.26, "Y–Y": 3.84, "Fe–Fe": 3.84}, "lowest_mixture_of_other_formulas": [{"formula": "Y3Fe5O12", "space_group": "Ia-3d", "share_of_atoms": 0.8, "formation_energy_eV_per_atom": -2.583, "structure_is_from": "the Materials Project"}, {"formula": "Y2O3", "space_group": "Ia-3", "share_of_atoms": 0.2, "formation_energy_eV_per_atom": -3.96, "structure_is_from": "the Materials Project"}], "energy_above_that_mixture_meV_per_atom": 62}, "measured": ["Measured on YFeO3 (Pnma): band gap 2.58 eV.", "Measured on YFeO3 (Pnma): band gap 2.6 eV (n-type).", "Measured on YFeO3 (Pnma): band gap 2.58 eV (indirect, n-type).", "Measured on YFeO3 (Pnma): band gap 2.6 eV (n-type electrode).", "Measured on YFeO3 (perovskite, Pnma): density 5.667 g/cm³ (from unit-cell volume).", "Measured on YFeO3 (Pnma): volume 11.19 Å³/atom (diffraction)."], "notes_on_the_results": {"notes": ["Through its 9 O, Y shares faces with 2 Fe, edges with 6 Y and 6 Fe, and corners with 6 Y. Through its 6 O, Fe shares faces with 2 Y, edges with 6 Y, and corners with 6 Fe (Fe–O–Fe 149°).", "The crystal lies 74 meV per atom above another structure of this formula, a measured one (COD 2101386) in space group Pnma. That structure has a formation energy of −2.871 eV per atom and 11.3 Å³ per atom, and is listed with 20 atoms in its primitive cell. On its own mesh of k-points, that structure's gap is 2.8 eV in r²SCAN+U (a full calculation may find another magnetic order, and a gap that differs by about 1 eV).", "Occupations of the d shells' natural orbitals, out of 1 for each spin, with U = 2.5 eV on Fe: Fe, majority 1.00 × 3, 0.99 × 2 and minority 0.28 × 2, 0.09 × 3.", "The band gap is direct, at the zone-boundary point k = (0.5, 0, 0.5). The conduction bands are as low at Γ, to within 0.01 eV. Here k is in the reciprocal axes of the conventional cell."]}, "run_times": {"relaxation_and_ground_state": ["The learned potential PET-OMat, first guess at the structure, which DFT may not use (10 atoms): 13 s on 4 vCPUs (Intel Xeon).", "r²SCAN+U single point, 13 runs: from 5 s (10 atoms, 108 k-points, spin-polarised) to 62 s (20 atoms, 48 k-points, spin-polarised, light settings) on 4 vCPUs, summing to 3.7 min.", "r²SCAN+U relaxation, 2 runs (10 atoms, spin-polarised): 21 s (108 k-points, 6 steps) and 24 s (80 k-points, 5 steps) on 4 vCPUs (Intel Xeon).", "r²SCAN+U single point with band energies, 2 runs (10 atoms, 7×7×7 k-mesh, spin-polarised): 10 s (bands at 10 k-points) and 18 s (bands at 91 k-points) on 16 vCPUs (Intel Xeon).", "Together these used 26 vCPU-minutes."]}}